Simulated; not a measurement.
{"series": "Wet etching of Zr(OH)₃–OZr(OH)₃, with no further water molecules", "what_changes": "the etchant", "about": "These values are gathered from the members' own records, and the series may have further members that aren't given here. A pair of members is compared in the methods that have both. The methods disagree on it if two put it in opposite orders, each by more than any stated margin, and it's otherwise too close to tell if one is within that margin. Signs are counted likewise. A percentage is null where the mean size is within the margin. Agreement between methods doesn't show that they're right.", "quantities": [{"quantity": "the free-energy barrier at 25 °C, in kJ/mol, as the largest rise from the separate reactants, their complex or an intermediate", "methods_and_checks": ["Each cluster is a free molecule, whose name gives the bond that breaks after a dash, or as atoms 1 and 2 of its SMILES, and one step's rate isn't a film's etch rate. The functionals' values are def2-TZVPD single points by PySCF 2.15.1, in SMD water unless another continuum is named, on B3LYP-D4's structures, which a learned potential proposed, and with B3LYP-D4's vibrations. Any CCSD(T) is Psi4 1.11's DLPNO, with MP2's correction to the basis limit and ωB97M-V's solvation. The separate reactants are the cluster alone, and the etchant with its waters, each at 1 mol/L but for water, which is pure. Every method's barrier is along the path whose top is the lowest found by ωB97M-V, though it may start from a minimum beside that path, and every method's highest free energy is on that same path, which needn't be the lowest by the other methods. These calculations missed their check against measurements. ωB97M-V's barriers are 13 kJ/mol (17%) off on average for molecules in water, and order 49 of 53 clearly different pairs rightly, but its differences are about as far off as the measured ones are large. Against films' etch rates it's 27 kJ/mol (30%) off for Si, Ge and their compounds, and 44 (54%) too low for metals' oxides. It orders only 24 of 35 clear pairs of films rightly, and wrongly makes nitride faster than silica in dilute HF, and Ge slower than Si in H₂O₂.", "A metal starts with at most four neighbours here, fewer than it has in many solids, and so may react far more easily than its film. Its levels include its uptake of water, which is taken to be fast, so they aren't like for like with a nonmetal's. It can take up only the case's own few waters, which it shares with any second metal, so it may still have too few.", {"for": ["OH⁻", "H₃O⁺ (hydrolysis)", "F⁻", "HF₂⁻"], "about": "The continuum alone hydrates a small ion too weakly, so with few waters the separate reactants lie too high, by tens of kJ/mol where there are none, and the levels above them are too low. The barrier can still be much higher, with so little water to carry a proton or hydrate the group that leaves."}, {"for": ["OH⁻", "H₃O⁺ (hydrolysis)"], "about": "Water's own path also runs in such a bath, so a barrier above water's doesn't mean that this etchant slows the step."}], "members": [{"member": "water", "note": "Hydrolysis.", "ωB97M-V": 54.4, "PBE0-D3(BJ)": 52.9, "r²SCAN-D4": 53.9, "LC-ωPBE-D3(BJ)": 54.4, "ωB97M-V in C-PCM": 72.7}, {"member": "OH⁻", "note": "Hydrolysis.", "ωB97M-V": 82.6, "PBE0-D3(BJ)": 72.7, "r²SCAN-D4": 74.7, "LC-ωPBE-D3(BJ)": 82.3, "ωB97M-V in C-PCM": 107.3}, {"member": "H₃O⁺ (hydrolysis)", "note": "Hydrolysis.", "ωB97M-V": 61.1, "PBE0-D3(BJ)": 55.6, "r²SCAN-D4": 58.4, "LC-ωPBE-D3(BJ)": 57.7, "ωB97M-V in C-PCM": 98.2}, {"member": "HF", "note": "Binding first.", "ωB97M-V": 64.6, "PBE0-D3(BJ)": 57.8, "r²SCAN-D4": 55.1, "LC-ωPBE-D3(BJ)": 60.5, "ωB97M-V in C-PCM": 78.2}, {"member": "F⁻", "note": "Binding first.", "ωB97M-V": 96.4, "PBE0-D3(BJ)": 85.8, "r²SCAN-D4": 86.8, "LC-ωPBE-D3(BJ)": 96.0, "ωB97M-V in C-PCM": 122.8}, {"member": "HF₂⁻", "note": "Binding first.", "ωB97M-V": 68.3, "PBE0-D3(BJ)": 64.7, "r²SCAN-D4": 61.5, "LC-ωPBE-D3(BJ)": 66.2, "ωB97M-V in C-PCM": 76.2}, {"member": "H₃PO₄", "note": "Binding first.", "ωB97M-V": 58.5, "PBE0-D3(BJ)": 51.9, "r²SCAN-D4": 54.8, "LC-ωPBE-D3(BJ)": 54.2, "ωB97M-V in C-PCM": 78.6}], "agreement": {"margin": 4.0, "all methods": {"on_each_member's_sign": {"agree": 7, "disagree": 0}, "on_each_pair's_order": {"agree": 11, "disagree": 1, "too_close_to_tell": 9}}, "PBE0-D3(BJ) against ωB97M-V": {"on_each_member's_sign": {"agree": 7, "disagree": 0}, "on_each_pair's_order": {"agree": 16, "disagree": 0, "too_close_to_tell": 5}, "mean_difference": -6.36, "mean_absolute_difference_as_percent_of_the_mean_size": 9.2, "mean_absolute_difference_in_changes_between_members_as_percent_of_their_mean_size": 22.7}, "r²SCAN-D4 against ωB97M-V": {"on_each_member's_sign": {"agree": 7, "disagree": 0}, "on_each_pair's_order": {"agree": 14, "disagree": 0, "too_close_to_tell": 7}, "mean_difference": -5.81, "mean_absolute_difference_as_percent_of_the_mean_size": 8.4, "mean_absolute_difference_in_changes_between_members_as_percent_of_their_mean_size": 24.9}, "LC-ωPBE-D3(BJ) against ωB97M-V": {"on_each_member's_sign": {"agree": 7, "disagree": 0}, "on_each_pair's_order": {"agree": 16, "disagree": 0, "too_close_to_tell": 5}, "mean_difference": -2.09, "mean_absolute_difference_as_percent_of_the_mean_size": 3.0, "mean_absolute_difference_in_changes_between_members_as_percent_of_their_mean_size": 13.0}, "ωB97M-V in C-PCM against ωB97M-V": {"on_each_member's_sign": {"agree": 7, "disagree": 0}, "on_each_pair's_order": {"agree": 14, "disagree": 1, "too_close_to_tell": 6}, "mean_difference": 21.2, "mean_absolute_difference_as_percent_of_the_mean_size": 30.5, "mean_absolute_difference_in_changes_between_members_as_percent_of_their_mean_size": 65.9}}}, {"quantity": "the path's highest free energy above the separate reactants at 25 °C, in kJ/mol", "methods_and_checks": ["Each cluster is a free molecule, whose name gives the bond that breaks after a dash, or as atoms 1 and 2 of its SMILES, and one step's rate isn't a film's etch rate. The functionals' values are def2-TZVPD single points by PySCF 2.15.1, in SMD water unless another continuum is named, on B3LYP-D4's structures, which a learned potential proposed, and with B3LYP-D4's vibrations. Any CCSD(T) is Psi4 1.11's DLPNO, with MP2's correction to the basis limit and ωB97M-V's solvation. The separate reactants are the cluster alone, and the etchant with its waters, each at 1 mol/L but for water, which is pure. Every method's barrier is along the path whose top is the lowest found by ωB97M-V, though it may start from a minimum beside that path, and every method's highest free energy is on that same path, which needn't be the lowest by the other methods. These calculations missed their check against measurements. ωB97M-V's barriers are 13 kJ/mol (17%) off on average for molecules in water, and order 49 of 53 clearly different pairs rightly, but its differences are about as far off as the measured ones are large. Against films' etch rates it's 27 kJ/mol (30%) off for Si, Ge and their compounds, and 44 (54%) too low for metals' oxides. It orders only 24 of 35 clear pairs of films rightly, and wrongly makes nitride faster than silica in dilute HF, and Ge slower than Si in H₂O₂.", "A metal starts with at most four neighbours here, fewer than it has in many solids, and so may react far more easily than its film. Its levels include its uptake of water, which is taken to be fast, so they aren't like for like with a nonmetal's. It can take up only the case's own few waters, which it shares with any second metal, so it may still have too few.", {"for": ["OH⁻", "H₃O⁺ (hydrolysis)", "F⁻", "HF₂⁻"], "about": "The continuum alone hydrates a small ion too weakly, so with few waters the separate reactants lie too high, by tens of kJ/mol where there are none, and the levels above them are too low. The barrier can still be much higher, with so little water to carry a proton or hydrate the group that leaves."}, {"for": ["OH⁻", "H₃O⁺ (hydrolysis)"], "about": "Water's own path also runs in such a bath, so a barrier above water's doesn't mean that this etchant slows the step."}], "members": [{"member": "water", "ωB97M-V": 38.1, "PBE0-D3(BJ)": 41.3, "r²SCAN-D4": 36.9, "LC-ωPBE-D3(BJ)": 40.7, "ωB97M-V in C-PCM": 40.8}, {"member": "OH⁻", "ωB97M-V": -8.2, "PBE0-D3(BJ)": -13.1, "r²SCAN-D4": -21.3, "LC-ωPBE-D3(BJ)": -3.8, "ωB97M-V in C-PCM": -35.3}, {"member": "H₃O⁺ (hydrolysis)", "ωB97M-V": -29.0, "PBE0-D3(BJ)": -34.0, "r²SCAN-D4": -30.6, "LC-ωPBE-D3(BJ)": -34.2, "ωB97M-V in C-PCM": -12.1}, {"member": "HF", "ωB97M-V": -10.9, "PBE0-D3(BJ)": -13.0, "r²SCAN-D4": -17.7, "LC-ωPBE-D3(BJ)": -12.4, "ωB97M-V in C-PCM": -5.6}, {"member": "F⁻", "ωB97M-V": -3.5, "PBE0-D3(BJ)": -7.8, "r²SCAN-D4": -20.3, "LC-ωPBE-D3(BJ)": 3.2, "ωB97M-V in C-PCM": -0.1}, {"member": "HF₂⁻", "ωB97M-V": 4.7, "PBE0-D3(BJ)": 6.6, "r²SCAN-D4": -3.4, "LC-ωPBE-D3(BJ)": 11.9, "ωB97M-V in C-PCM": -1.8}, {"member": "H₃PO₄", "ωB97M-V": -17.9, "PBE0-D3(BJ)": -30.9, "r²SCAN-D4": -27.9, "LC-ωPBE-D3(BJ)": -25.4, "ωB97M-V in C-PCM": 0.3}], "agreement": {"margin": 4.0, "all methods": {"on_each_member's_sign": {"agree": 3, "disagree": 0, "too_close_to_tell": 4}, "on_each_pair's_order": {"agree": 10, "disagree": 4, "too_close_to_tell": 7}}, "PBE0-D3(BJ) against ωB97M-V": {"on_each_member's_sign": {"agree": 6, "disagree": 0, "too_close_to_tell": 1}, "on_each_pair's_order": {"agree": 19, "disagree": 0, "too_close_to_tell": 2}, "mean_difference": -3.46, "mean_absolute_difference_as_percent_of_the_mean_size": 30.6, "mean_absolute_difference_in_changes_between_members_as_percent_of_their_mean_size": 25.7}, "r²SCAN-D4 against ωB97M-V": {"on_each_member's_sign": {"agree": 5, "disagree": 0, "too_close_to_tell": 2}, "on_each_pair's_order": {"agree": 17, "disagree": 0, "too_close_to_tell": 4}, "mean_difference": -8.23, "mean_absolute_difference_as_percent_of_the_mean_size": 51.3, "mean_absolute_difference_in_changes_between_members_as_percent_of_their_mean_size": 28.8}, "LC-ωPBE-D3(BJ) against ωB97M-V": {"on_each_member's_sign": {"agree": 5, "disagree": 0, "too_close_to_tell": 2}, "on_each_pair's_order": {"agree": 20, "disagree": 0, "too_close_to_tell": 1}, "mean_difference": 0.957, "mean_absolute_difference_as_percent_of_the_mean_size": 31.3, "mean_absolute_difference_in_changes_between_members_as_percent_of_their_mean_size": 29.1}, "ωB97M-V in C-PCM against ωB97M-V": {"on_each_member's_sign": {"agree": 4, "disagree": 0, "too_close_to_tell": 3}, "on_each_pair's_order": {"agree": 13, "disagree": 3, "too_close_to_tell": 5}, "mean_difference": 1.84, "mean_absolute_difference_as_percent_of_the_mean_size": 71.3, "mean_absolute_difference_in_changes_between_members_as_percent_of_their_mean_size": 73.0}}}, {"quantity": "the free energy of the whole reaction with the neutral reagent, between separate molecules with no explicit water at 25 °C, in kJ/mol", "methods_and_checks": ["Each cluster is a free molecule, whose name gives the bond that breaks after a dash, or as atoms 1 and 2 of its SMILES, and one step's rate isn't a film's etch rate. The functionals' values are def2-TZVPD single points by PySCF 2.15.1, in SMD water unless another continuum is named, on B3LYP-D4's structures, which a learned potential proposed, and with B3LYP-D4's vibrations. Any CCSD(T) is Psi4 1.11's DLPNO, with MP2's correction to the basis limit and ωB97M-V's solvation. The separate reactants are the cluster alone, and the etchant with its waters, each at 1 mol/L but for water, which is pure.", "Against eight measured equilibria, ωB97M-V's net reactions are 28 kJ/mol (109%) too favourable for the four in which HF replaces a borate's OH, and 6 (47%) off on average for the rest.", {"for": ["HF"], "about": "Against the NBS tables (Wagman et al., J. Phys. Chem. Ref. Data 11, Suppl. 2, 1982), ωB97M-V in SMD hydrates a lone HF 14 kJ/mol (43%) too weakly, and a water 4 kJ/mol (16%) too strongly, which by itself makes the side with HF too high."}], "members": [{"member": "water", "ωB97M-V": 3.5, "PBE0-D3(BJ)": 7.0, "r²SCAN-D4": 6.9, "LC-ωPBE-D3(BJ)": 4.0, "CCSD(T)": 14.0, "ωB97M-V in C-PCM": -0.5}, {"member": "HF", "ωB97M-V": -51.7, "PBE0-D3(BJ)": -47.3, "r²SCAN-D4": -50.2, "LC-ωPBE-D3(BJ)": -54.2, "CCSD(T)": -39.8, "ωB97M-V in C-PCM": -50.4}, {"member": "H₃PO₄", "ωB97M-V": -19.7, "PBE0-D3(BJ)": -18.8, "r²SCAN-D4": -15.9, "LC-ωPBE-D3(BJ)": -23.1, "CCSD(T)": -13.1, "ωB97M-V in C-PCM": -10.2}], "agreement": {"margin": 4.0, "all methods": {"on_each_member's_sign": {"agree": 2, "disagree": 0, "too_close_to_tell": 1}, "on_each_pair's_order": {"agree": 3, "disagree": 0}}, "PBE0-D3(BJ) against ωB97M-V": {"on_each_member's_sign": {"agree": 2, "disagree": 0, "too_close_to_tell": 1}, "on_each_pair's_order": {"agree": 3, "disagree": 0}, "mean_difference": 2.93, "mean_absolute_difference_as_percent_of_the_mean_size": 11.7, "mean_absolute_difference_in_changes_between_members_as_percent_of_their_mean_size": 6.3}, "r²SCAN-D4 against ωB97M-V": {"on_each_member's_sign": {"agree": 2, "disagree": 0, "too_close_to_tell": 1}, "on_each_pair's_order": {"agree": 3, "disagree": 0}, "mean_difference": 2.9, "mean_absolute_difference_as_percent_of_the_mean_size": 11.6, "mean_absolute_difference_in_changes_between_members_as_percent_of_their_mean_size": 4.2}, "LC-ωPBE-D3(BJ) against ωB97M-V": {"on_each_member's_sign": {"agree": 2, "disagree": 0, "too_close_to_tell": 1}, "on_each_pair's_order": {"agree": 3, "disagree": 0}, "mean_difference": -1.8, "mean_absolute_difference_as_percent_of_the_mean_size": 8.5, "mean_absolute_difference_in_changes_between_members_as_percent_of_their_mean_size": 7.1}, "CCSD(T) against ωB97M-V": {"on_each_member's_sign": {"agree": 2, "disagree": 0, "too_close_to_tell": 1}, "on_each_pair's_order": {"agree": 3, "disagree": 0}, "mean_difference": 9.67, "mean_absolute_difference_as_percent_of_the_mean_size": 38.7, "mean_absolute_difference_in_changes_between_members_as_percent_of_their_mean_size": 9.6}, "ωB97M-V in C-PCM against ωB97M-V": {"on_each_member's_sign": {"agree": 2, "disagree": 0, "too_close_to_tell": 1}, "on_each_pair's_order": {"agree": 3, "disagree": 0}, "mean_difference": 2.27, "mean_absolute_difference_as_percent_of_the_mean_size": 19.8, "mean_absolute_difference_in_changes_between_members_as_percent_of_their_mean_size": 24.5}}}]}